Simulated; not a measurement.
{"step": "CoCp2* → Co(cyclo[CCHCHCHCH])(Cp)* + H*", "covered_by": "CH3*, 8 in the cell, or 5.1 a nm²", "abbreviations": {"Cp": "cyclopentadienyl, C5H5"}, "face": "CoSi(100)", "about": "Part of a network of reactions for the thermal atomic layer deposition of CoSi on itself. The slab was cut from the crystal at rev-vdW-DF2's lattice (a = 4.419 Å), and is 7.5 Å thick, with its lowest 50% of atoms held and Co and Si outermost. In rev-vdW-DF2 it had the lowest surface energy, by only 1 to 3%, of 29 endings of 6 low-index faces that aren't polar, each in its smallest cell, at chemical potentials midway between those of the film's equilibria with its two neighbouring solids. In rev-vdW-DF2's tests of this slab with Cl, CO and an adatom, a finer k-mesh than the energies' moved an energy of adsorption by up to 0.008 eV (0.5%), a wider cell (where the site was the same) by 0.005 eV (0.3%), and more held layers by 0.01 eV (0.7%), where the percentages are of those energies' mean size. The clean slab has no moment in rev-vdW-DF2, but r²SCAN+rVV10 has a magnetic state that is 20 meV an atom lower, which isn't used.", "method": "Plane-wave PAW DFT in our DFT code. rev-vdW-DF2 made the structures and vibrations, from starts that learned potentials proposed, and r²SCAN+rVV10, optB88-vdW and RPBE are single points on those structures. optB88-vdW is close kin to rev-vdW-DF2, so their agreement shows little. RPBE has no dispersion, so it binds large fragments too weakly, to the slab and to each other. A star marks what is adsorbed. Energies are electronic, with no zero-point energy unless they say so. PET-MAD ran with D3 dispersion. The slab is Co64Si64, with its lowest 64 atoms held, in a cell of 1.56 nm² by 27.5 Å, with a dipole correction. Its k-mesh is 2×2 shifted for structures and 2×2 shifted for energies, which are extrapolated from a Gaussian smearing of 0.2 eV. Each energy had a search for lower electronic states. rev-vdW-DF2's also tested for a magnet, and the other methods have spin only where it found one. In a bond or a structure the slab's atoms are marked (s) and the layer's (l), and z is from the slab's highest atom under the layer alone. Atoms count as bonded within 1.22 times the sum of their covalent radii plus 0.1 Å, and hollows of different stacking aren't told apart. Wavenumbers are with the slab held still, so by the reduced mass the stretch of a bond to one of its atoms is too low, by up to about half where that atom is much the lighter. The layer is held still too, so the stretch of a heavy atom's bond to one of its light atoms can be several times too low. The layer's copies are spectators, and whatever the equation names is added to them. Every structure has that same count, which stay whole on the slab but are arranged anew, and its energy is taken against the layer alone, as its own search arranged it, which needn't be the lowest way. What is added can squeeze the spectators into the rest of a small cell, which can cost more than on a wide face at this coverage. Only a metal atom that is added, bare or in a complex, may bond to spectators, and not if one of its ligands is their like. Any other bond to one counts as another species, and so as another step. Whether such a layer would form, or last at a process's temperature, isn't tested here. Each reactant and product is at its lowest found, in a cell of its own with the whole layer. But CoCp2* was sought by landing the free molecule, so a lower form may lie behind a barrier. A path may pass through such a form, and the values still count from the given one.", "the_layer_alone_in_rev-vdW-DF2": {"copies_by_their_bonds": {"C to 1 Co and 1 Si; H to 1 Co": 8}}, "search": "The learned potential PET-MAD began 18 scans and 40 guesses with the bonds half made, tried tops in 64 further arrangements of the spectators, and refined the lowest. DFT tried 3 of its lowest paths, and a lower one may exist. Moves between sites, of the spectators too, are taken to be faster than the step.", "known_errors": ["Against 15 barriers of small molecules on Ru, Rh, Ir and NiAl, derived from measurements (three are those of functionals that match molecular beams, one of them RPBE), the mean absolute error was 0.41 eV (46% of the mean size) in rev-vdW-DF2, 0.50 (55%) in r²SCAN+rVV10, 0.35 (39%) in optB88-vdW and 0.16 (18%) in RPBE. On average rev-vdW-DF2 put the 7 from the gas 0.56 eV (77%) too low, the 5 splittings on the surface 0.29 eV (31%) too low and the 3 recombinations 0.28 eV (22%) too high. In rev-vdW-DF2, 29 differences between them of over 0.2 eV (0.87 on average) were 58% off, and 86% had the right sign. So rev-vdW-DF2 missed our pass mark (0.2 eV and 25%, with differences under 50% off and 85% right in sign). RPBE met it. Trends between faces are barely tested. No measured case had a halogen, a precursor or a large ligand, or was on Mo or a silicide.", "In all 26 whole reactions that were checked against tabulated enthalpies (of metal halides, carbonyls and RuO₄), all four methods put the way from the gaseous precursor to the film too far uphill, by a mean 1.6 to 1.9 eV a molecule (47% to 57% of the mean size). Their spread doesn't show this error, and how it's shared among the steps is unknown.", "That check is of clean faces. Among spectators only two values were checked, water's binding among O on Ru and CO's barrier to burning among O on Rh (with 0.44 of a layer, against the measured 0.5), and the mean absolute error was 0.18 eV (20% of the mean size) in rev-vdW-DF2, 0.33 (37%) in r²SCAN+rVV10, 0.18 (21%) in optB88-vdW and 0.27 (30%) in RPBE. These are too few for a pass.", "A lower arrangement may exist. A fragment that is no step's reactant has seldom had such a start.", "Of 161 random states and tops on covered faces, a search twice as long from another seed found one lower by over 0.1 eV for 29 (18%), by 1.12 eV at most, and only a higher one for 25. It found one for 1 of the 2 that had none.", "In 14 random cases with no spin in the narrower cells, VASP's r²SCAN+rVV10 gave the saddles' heights over their two ends within 0.008 eV of this program's on average (1.0% of their mean size), and 0.04 eV at worst."], "outcome": "The top is a saddle that was converged on DFT's forces, with a negative curvature along its mode. DFT relaxations from its two sides gave the structures before and after it. Those could stop at 0.05 eV/Å, so either may be a shelf and no true minimum.", "top_above_the_reactants_eV": {"covered": {"rev-vdW-DF2": 0.12, "r²SCAN+rVV10": 0.06, "optB88-vdW": 0.15, "RPBE": 0.27, "range": "0.21 eV, 140% of their mean size (0.09 eV without RPBE)"}, "clean": {"rev-vdW-DF2": 0.2, "r²SCAN+rVV10": 0.09, "optB88-vdW": 0.24, "RPBE": 0.39}}, "top_above_the_free_molecule_eV": {"covered": {"rev-vdW-DF2": -0.72, "r²SCAN+rVV10": -0.58, "optB88-vdW": -0.87, "RPBE": 1.0, "range": "1.87 eV, 236% of their mean size (0.29 eV without RPBE)", "signs": "differ, but only by RPBE's"}, "clean": {"rev-vdW-DF2": -1.21, "r²SCAN+rVV10": -1.25, "optB88-vdW": -1.16, "RPBE": 0.11}}, "rise_of_the_top_from_the_clean_face_eV": {"rev-vdW-DF2": 0.49, "r²SCAN+rVV10": 0.66, "optB88-vdW": 0.29, "RPBE": 0.89, "range": "0.60 eV, 103% of their mean size (0.37 eV without RPBE)", "signs": "agree"}, "rates": {"about": "By transition-state theory, at kT/h over the highest in free energy of the top and the two sides, with no tunnelling, diffusion or count of equivalent paths. Where two fragments meet, a constant is per site, and is to be multiplied by both coverages. The adsorbate's atoms vibrate harmonically on a rigid slab, with imaginary modes and those under 50 cm⁻¹ raised to that, which understates the entropy of what is loosely bound. They leave out the layer's own vibrations and the entropy of its arrangements. The products apart have no energy here, so no rise to them is counted.", "°C": [200, 300, 400], "forward": {"rev-vdW-DF2_zero_point_change_to_the_top_eV": -0.11, "rev-vdW-DF2_prefactor_over_the_top_at_300_°C_per_s": "4.4e+12", "log10_rate_constant_per_s": {"rev-vdW-DF2": [12.4, 12.5, 12.6], "r²SCAN+rVV10": [13.0, 13.1, 13.1], "optB88-vdW": [12.1, 12.2, 12.4], "RPBE": [10.8, 11.2, 11.5], "range": [2.2, 1.9, 1.6], "range_without_RPBE": [0.9, 0.9, 0.7]}}, "from_the_gas": {"about": "Of an ideal gas that is trapped at every collision, and then either leaves or takes this step, on 15 sites a nm². It assumes a free way to where the path begins, which may be a ready hole in the layer, so the real chance may be orders of magnitude lower.", "collisions_per_site_and_s_at_10_Pa": [5900.0, 5300.0, 4900.0], "log10_chance_per_collision_if_the_way_in_is_free": {"rev-vdW-DF2": [0.0, -0.1, -0.5], "r²SCAN+rVV10": [-0.1, -0.7, -1.3], "optB88-vdW": [0.0, 0.0, -0.1], "RPBE": [-16.4, -14.5, -13.1], "range": [16.4, 14.5, 13.0], "range_without_RPBE": [0.1, 0.7, 1.2]}}}, "in_rev-vdW-DF2": {"apart": {"CoCp2*": "C to 1 Co; H to 1 Co"}, "along_the_path": {"before": {"eV_against_the_top_on_the_structures_mesh": -0.12, "parting_C18–H19_Å": 1.18, "bonded": "C to 1 Co; H to 1 Co"}, "top": {"eV_against_the_top_on_the_structures_mesh": 0.0, "parting_C18–H19_Å": 1.51, "bonded": "C to 1 Co; H to 1 Co"}, "after": {"eV_against_the_top_on_the_structures_mesh": -0.17, "parting_C18–H19_Å": 2.08, "bonded": "C to 1 Co; H to 1 Co and 1 Si"}}, "at_the_top": {"bonds_to_the_slab_Å": {"C18–Co(s)": [1.93], "H19–Co(s)": [1.52]}, "own_bonds_Å": {"Co1–C2": 2.04, "Co1–C4": 2.06, "C2–C4": 1.43, "Co1–C6": 2.05, "C4–C6": 1.43, "Co1–C8": 2.06, "C6–C8": 1.44, "Co1–C10": 2.06, "C2–C10": 1.43, "C8–C10": 1.43, "Co1–C12": 2.02, "Co1–C14": 2.02, "C12–C14": 1.43, "Co1–C16": 2.05, "C14–C16": 1.43, "Co1–C18": 2.19, "C16–C18": 1.45, "Co1–C20": 2.04, "C12–C20": 1.43, "C18–C20": 1.45}, "bader_charge_e": 0.15, "bader_charges_e": {"Co1": 0.7, "C2": -0.1, "C4": -0.1, "C6": -0.1, "C8": -0.1, "C10": -0.1, "C12": -0.1, "C14": -0.09, "C16": -0.12, "C18": -0.19, "C20": -0.1}, "work_function_eV": {"the_layer_alone": 3.96, "with_it": 3.2}, "wavenumbers_cm-1": "692i 32 41 59 76 84 156 162 210 228 306 363 370 406 420 477 530 549 557 568 571 803 807 812 814 821 826 830 838 857 878 889 896 908 992 994 997 1011 1037 1042 1045 1101 1108 1157 1243 1263 1319 1336 1338 1367 1386 1399 1408 1854 3097 3100 3119 3124 3133 3136 3141 3143 3152", "to_the_nearest_spectators_Å": ["H21–H(l) 2.16", "H11–H(l) 2.46", "H17–H(l) 2.50"], "structure_Å": "Co1 0.00 0.00 3.78; C2 1.88 -0.01 4.58; H3 2.51 0.87 4.67; C4 0.94 -0.47 5.55; H5 0.73 -0.01 6.51; C6 0.28 -1.62 5.01; H7 -0.52 -2.18 5.48; C8 0.84 -1.88 3.71; H9 0.53 -2.67 3.03; C10 1.83 -0.89 3.45; H11 2.40 -0.79 2.53; C12 -1.02 1.73 3.95; H13 -0.90 2.45 4.76; C14 -1.92 0.62 3.92; H15 -2.61 0.33 4.70; C16 -1.72 -0.06 2.68; H17 -2.24 -0.96 2.35; C18 -0.77 0.67 1.85; H19 0.14 -0.36 1.23; C20 -0.27 1.72 2.72; H21 0.50 2.43 2.45; Co(s) -0.31 0.41 0.00; H(l) 2.46 1.60 2.11; H(l) 2.79 -3.06 1.66; H(l) -3.41 -3.04 1.62"}}, "notes": ["In RPBE the reactant lies above the free molecule at this structure, so barriers and rates from that state mean little there."], "doubts": ["The barrier to getting through the layer from the gas has no estimate here, and may be what limits this step."], "notes_on_the_results": {"doubts": ["CoCp2* on the clean face has a moment, but r²SCAN+rVV10 would make the whole slab a magnet. So that method ran without spin, and its energy includes rev-vdW-DF2's change with spin, of -0.00 eV."]}, "run_times": ["a search for a fragment's layers with the learned potential PET-MAD (224 atoms): 8,632 s on 16 vCPUs (AMD EPYC).", "anneals by molecular dynamics, and relaxations with a learned potential, and not DFT (160 atoms): 104 s on one shared H100.", "relaxations with a learned potential, and not DFT (160 atoms): 1 s on one shared H100.", "rev-vdW-DF2 relaxation of a slab in our DFT code, 4 runs (160 atoms): 235 to 593 s each on 16 vCPUs (Intel Xeon).", "rev-vdW-DF2 single point on a slab in our DFT code, with a search for lower electronic states, 4 runs (160 to 181 atoms): 142 to 5,183 s each on 16 vCPUs (AMD EPYC, Intel Xeon).", "a search for a fragment's poses with the learned potential PET-MAD (149 atoms): 1,443 s on 16 vCPUs (AMD EPYC).", "a search for a step's saddles with the learned potential PET-MAD, 2 runs (149 to 181 atoms): 1,020 to 1,613 s each on 16 vCPUs (AMD EPYC).", "a search for a fragment's poses among spectators with the learned potential PET-MAD (181 atoms): 849 s on 16 vCPUs (AMD EPYC).", "rev-vdW-DF2 search for a saddle and its ends in our DFT code, with the learned potential PET-MAD choosing the steps (181 atoms): 3,585 s on 16 vCPUs (Intel Xeon).", "r²SCAN+rVV10 single point on a slab in our DFT code, with a search for lower electronic states, 2 runs (160 to 181 atoms): 416 to 568 s each on 16 vCPUs (Intel Xeon).", "optB88-vdW single point on a slab in our DFT code, with a search for lower electronic states, 2 runs (160 to 181 atoms): 58 to 210 s each on 16 vCPUs (AMD EPYC, Intel Xeon).", "RPBE single point on a slab in our DFT code, with a search for lower electronic states, 2 runs (160 to 181 atoms): 48 to 51 s each on 16 vCPUs (AMD EPYC).", "rev-vdW-DF2 force constants of an adsorbate by finite differences in our DFT code, 4 runs (181 atoms): 1,626 to 2,440 s each on 16 vCPUs (Intel Xeon)."]}